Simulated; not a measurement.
{"formula": "BaSr2PbF8", "space_group": "I4/mmm", "property": "spin–orbit splittings at the band edges", "method": {"name": "r²SCAN with spin–orbit coupling", "program": "dft", "known_error": "In our tests on 11 semiconductors with no atom heavier than tellurium, r²SCAN's split-off energies were typically 5% under the measured ones (in Carrier and Wei, arXiv:cond-mat/0403409), while its gaps are usually too narrow, and its spin splittings have had only one test against measurement (Sakano et al., arXiv:1205.3005)."}, "notes": ["The bands, and so the gap, were made self-consistent with spin–orbit coupling, with no atom moved.", "The crystal has an inversion, which with time reversal keeps every level twofold, so no band's spins are split.", "Coordinates of k are in the reciprocal axes of the conventional cell.", "The remaining notes are on the crystal's structure and ground state.", "Without spin–orbit coupling, the gap in r²SCAN of a halide of Tl or Pb is typically about 10% too narrow.", "With spin–orbit coupling a gap in r²SCAN is usually too narrow, so it needn't be nearer the real one than the gap without."], "structure": {"cell": {"a": 5.913, "c": 11.898}, "sites": [["Ba", "2a", 0, 0, 0], ["Sr", "4d", 0, 0.5, 0.25], ["Pb", "2b", 0, 0, 0.5], ["F", "16m", 0.2445, 0.2445, 0.3697]], "relaxed_in": "r²SCAN", "starting_structure": "a calculated one, made by putting other elements into a structure from the Materials Project or the Crystallography Open Database and relaxing it with the learned potential PET-OMat"}, "values": {"r²SCAN_gap_without_the_coupling_eV": 5.79, "r²SCAN_gap_with_the_coupling_eV": 5.24, "valence_top_at": "zone-boundary point k = (0.5, 0.5, 0.5)", "conduction_bottom_at": "zone-boundary point k = (0.5, 0, 0.5)", "valence_spin_splitting_meV": 0, "valence_spin_splitting_coefficient_α_eV_Å": 0, "conduction_spin_splitting_meV": 0, "conduction_spin_splitting_coefficient_α_eV_Å": 0}, "ground_state": {"method": "r²SCAN", "program": "dft", "energy_above_hull_meV_per_atom": 10, "magnetic_order": "none"}, "notes_on_the_results": {"notes": ["Without the coupling, the conduction edge at the zone-boundary point k = (0.5, 0, 0.5) has three levels within 1.15 eV. With it, the second pair of levels there lies 1.28 eV higher than the first, and the third 1.89 eV higher. The closest fit to one threefold level has a split-off energy of 1.27 eV. That doesn't count as a value, since levels so far apart may be unrelated, and fit by chance.", "Without the coupling, the valence edge isn't a threefold level that lies clear of the other bands, so it gets no split-off energy."]}, "run_times": {"this_property": ["r²SCAN+SOC single point with band energies (12 atoms, 75 k-points, with a search for the band edges over many further k-points): 17 s on 16 vCPUs (Intel Xeon)."]}}